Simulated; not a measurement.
{"material": "amorphous SiO₂/largely crystalline HfO₂ with an oxide layer of W, at 10.9×10¹⁴ cations/cm²", "family": "thinner and thicker dipole layers between amorphous silica and largely crystalline hafnia", "design": {"dopant": "W", "codopant": null, "share": 50, "cations": 12}, "added_cations_1e14_per_cm2": {"W": 10.88}, "method": "Learned potentials made this structure. NEP89 quenched the two films, and PET-MAD relaxed them, and then, with every mass set to 25 u, melted the middle of the stack at 5000 K, held it at 3200 K for 4.5 ps, cooled it to 1400 K in 9 ps and then to 100 K, and relaxed it. r²SCAN at 500 eV (PAW, Γ point, dipole correction) then relaxed it for up to 12 steps, towards 0.12 eV/Å. Atoms tagged 0 stayed where the potentials put them, and those tagged 2 moved as one body. The undoped stacks' and crystalline oxides' values were calculated beforehand in the DFT code, with the same PAW files. A threshold shift is the vacuum step of a blank, which is the same stack with a layer of HfO₂, less this stack's. Each film's order is measured by the strongest Bragg peak of its outermost 12 cations, which is 1 in a perfect crystal. With only that many atoms, even a glass has a sizeable peak by chance. They are mostly atoms that are held during the melt, so either film can be less ordered nearer the layer. A cell counts only if a chain of bonds to oxygen joins the silica to the hafnia. By our own rule, a bond is within 1.25 times the sum of two covalent radii, or 3.1 Å for Ag, Cd, Hg, Tl, Pb, Bi and Po. This test wasn't applied to the blank's cells, or to those of the check against measurements. The blank's layer has as many cations as this one. What HSE06 adds to the blank is taken from a blank with eight.", "check_against_measurements": "At this dose the method failed its check. With La, Al and Y, mean shifts from the blank were 0.37 V off, where predicting no shift gives 0.29, though the three came out in the measured order. From the stack with no layer, which wasn't the check's zero, they were 0.20 V off. The measured values were interpolated or scaled from other doses, and the other elements and quantities are unchecked at this one. No measured shift was compared for W.", "limits": "There is no silicon channel, gate metal or fixed charge, and the layer was put at the interface by hand. The potentials have no explicit long-range electrostatics. PET-MAD's energies favour large dipoles more than r²SCAN's do, so it probably exaggerates differences between layers. The slab's free faces can set its gap. The melt's height is fixed by an assumed volume for each oxide, which the added thickness mostly repeats.", "zero_of_the_shifts": "The blank only adds HfO₂ to HfO₂, which should shift nothing, yet its vacuum step lies 0.41 ± 0.05 V from that of the stack with no layer, for an unknown cause. So the zero of these shifts is unsure by about that much, and those from the blank were mostly more negative than the measured ones. This layer's mean shift is negative from the blank and positive from the stack with no layer, so the calculation doesn't show which way it moves a threshold.", "threshold_shift_of_all_cells_V": {"mean": -0.392, "standard_error": 0.086, "cells": 108, "mean_from_the_stack_with_no_layer": 0.01}, "r2SCAN": {"vacuum_step_hafnia_less_silica_eV": -1.719, "slab_gap_eV": 2.489, "highest_filled_state_shares": {"Si": 0.0, "O": 0.95, "Hf": 0.03, "W": 0.02}, "lowest_empty_state_shares": {"Si": 0.0, "O": 0.4, "Hf": 0.03, "W": 0.57}, "threshold_shift_V": -0.509, "largest_force_left_eV_per_angstrom": 0.381, "dopants": {"W": {"effective_coordination_number": 4.51, "oxygen_bond_angstrom": 1.83, "share_of_its_oxygens_on_Si": 0.08, "share_of_its_oxygens_on_Hf": 0.54}}, "strongest_Bragg_peak_of_the_outermost": {"Hf": 1.0, "Si": 0.7}, "fewest_bonds_to_cut_to_part_the_films": 4, "Si_O_Si_bridges": 46, "oxygens_on_one_Si": 4, "O_O_bonds": 0}, "structure_from_the_learned_potentials": {"cell_angstrom": [10.5, 10.5, 33.0], "elements": "Si O O O O O O Si O Si O O Si O Si Si O O O O O O O Si O Si Si Si O Si O O Si O Si O O O Si Si O O O O O O Si Si O O O O O O Si Si O O O O O Si Si O O O O Si O Si O Si O Hf Hf O Hf Hf Hf O O Hf Hf O O Hf Hf O Hf O O O O O O O Hf O Hf Hf O O O Hf O O O O O O Hf O O Hf O O O Hf O O O Hf O O O Hf O Hf O O O O O O O Hf Hf O Hf Hf O O O O O O O O O W W O W O O O O O O W O W O O O O O O W O O O W O O W O O W O O W O O O O W W O O O O", "tags": "000101010101000101100110101010011100000101101001111000110010110010111110122221212221221211212122211112212211221111111222222112211121212112212111111111111111111111111111111111111111111111111111", "positions_angstrom": [[4.192, 7.309, 6.301], [10.113, 2.678, 6.977], [5.676, 0.878, 5.179], [5.289, 4.162, 11.77], [7.445, 2.252, 6.684], [3.113, 8.91, 12.803], [2.158, 2.069, 6.455], [6.149, 8.244, 11.669], [2.629, 6.923, 6.073], [2.652, 4.702, 13.442], [1.363, 6.406, 8.401], [4.706, 6.033, 9.972], [7.486, 5.762, 8.635], [6.693, 7.176, 8.522], [5.198, 10.013, 5.998], [8.255, 0.332, 9.787], [8.448, 8.192, 6.434], [7.793, 5.532, 10.203], [0.911, 7.371, 12.809], [10.499, 6.681, 6.034], [5.989, 3.708, 5.311], [3.353, 2.872, 10.596], [0.982, 5.568, 10.86], [3.377, 1.341, 7.251], [0.928, 9.964, 12.208], [1.363, 6.176, 6.773], [0.106, 0.759, 11.729], [5.959, 2.256, 6.061], [6.027, 9.606, 12.523], [1.162, 3.162, 7.137], [6.44, 9.789, 7.019], [7.721, 7.931, 11.418], [0.904, 6.854, 9.871], [9.355, 0.146, 10.922], [8.837, 1.728, 7.281], [5.156, 6.067, 5.941], [8.263, 9.516, 8.837], [6.666, 4.734, 7.681], [5.213, 7.354, 9.139], [0.421, 5.883, 12.368], [4.788, 8.552, 5.394], [4.945, 1.479, 12.138], [5.578, 6.866, 12.319], [4.737, 2.256, 7.161], [6.796, 0.56, 10.449], [1.644, 3.34, 8.692], [6.424, 5.077, 6.087], [6.301, 0.624, 11.992], [7.438, 1.357, 12.842], [3.278, 3.23, 13.207], [1.034, 4.743, 13.321], [8.926, 6.031, 7.952], [8.643, 1.626, 8.889], [3.774, 10.405, 6.667], [4.245, 2.906, 11.936], [8.659, 6.688, 11.009], [4.245, 7.67, 7.898], [7.83, 5.786, 5.586], [5.342, 8.507, 10.269], [1.404, 4.589, 6.45], [5.068, 4.479, 16.5], [1.702, 8.566, 12.042], [8.938, 6.659, 6.441], [8.978, 0.225, 6.669], [3.021, 5.325, 14.878], [2.813, 1.052, 8.748], [9.848, 7.327, 10.084], [2.178, 2.203, 9.732], [1.034, 1.64, 10.719], [4.739, 5.687, 11.573], [1.839, 8.066, 10.481], [8.029, 9.513, 7.227], [9.968, 7.243, 20.071], [9.546, 1.39, 27.395], [4.299, 9.224, 26.294], [0.8, 7.785, 27.818], [6.048, 1.389, 27.395], [6.462, 2.965, 17.018], [9.546, 6.64, 27.394], [4.512, 9.507, 24.135], [2.548, 8.107, 26.001], [7.796, 9.227, 26.297], [2.548, 6.636, 27.391], [4.108, 4.166, 24.197], [0.794, 5.344, 27.76], [0.798, 3.973, 26.292], [8.213, 2.902, 22.737], [7.792, 5.346, 27.767], [2.564, 10.314, 23.544], [0.723, 9.695, 24.231], [7.799, 2.539, 27.821], [9.449, 6.06, 22.246], [6.048, 2.859, 26.005], [9.585, 1.331, 22.242], [7.799, 7.788, 27.821], [4.297, 7.785, 27.82], [7.796, 3.976, 26.295], [0.64, 6.888, 24.179], [6.404, 9.169, 20.197], [4.852, 8.897, 17.421], [8.028, 8.903, 24.222], [2.548, 2.857, 26.0], [4.296, 2.536, 27.819], [5.955, 8.19, 23.375], [7.793, 0.097, 27.769], [9.536, 0.137, 25.81], [9.807, 8.912, 22.203], [8.321, 2.217, 17.673], [0.8, 2.535, 27.819], [2.543, 0.132, 25.809], [2.521, 3.124, 23.284], [3.286, 6.516, 20.452], [4.621, 6.641, 23.741], [5.755, 0.863, 23.462], [6.093, 2.81, 23.095], [10.413, 2.352, 19.417], [9.894, 3.662, 21.575], [0.798, 9.223, 26.293], [9.546, 8.111, 26.006], [6.043, 0.136, 25.809], [0.794, 0.094, 27.762], [4.298, 3.974, 26.292], [2.544, 5.382, 25.808], [5.176, 1.333, 21.298], [7.82, 1.265, 23.95], [6.048, 6.637, 27.394], [6.042, 5.386, 25.808], [5.945, 4.958, 23.525], [7.619, 2.207, 20.904], [6.228, 9.904, 18.34], [4.298, 0.094, 27.765], [2.455, 3.306, 16.643], [6.049, 8.11, 26.006], [6.624, 9.899, 22.251], [9.535, 5.386, 25.808], [2.542, 6.323, 23.865], [9.35, 10.377, 23.706], [9.547, 2.861, 26.006], [2.548, 1.387, 27.392], [9.217, 6.615, 24.134], [4.297, 5.343, 27.764], [7.191, 6.638, 23.472], [7.928, 4.331, 24.187], [0.999, 3.851, 24.248], [10.448, 4.211, 17.489], [4.719, 1.833, 16.829], [5.934, 7.166, 17.327], [7.052, 7.376, 19.734], [8.645, 0.043, 14.999], [3.173, 9.497, 14.614], [0.453, 1.944, 21.039], [4.78, 9.088, 15.377], [10.159, 9.003, 20.484], [0.941, 1.32, 17.224], [2.306, 5.102, 22.375], [8.616, 9.61, 19.871], [1.458, 1.37, 22.836], [4.362, 4.038, 21.29], [5.83, 3.059, 19.057], [7.415, 6.442, 18.099], [8.705, 7.267, 17.383], [10.068, 2.565, 17.27], [9.298, 5.92, 12.294], [3.199, 10.086, 17.295], [7.223, 2.451, 15.218], [9.804, 2.562, 15.432], [0.614, 0.179, 20.509], [1.998, 2.993, 21.131], [9.852, 5.366, 20.637], [8.53, 5.181, 19.514], [1.971, 8.539, 15.331], [3.286, 5.681, 12.295], [2.964, 1.414, 17.253], [10.044, 1.592, 12.988], [1.001, 5.092, 19.949], [2.897, 4.798, 20.413], [6.852, 4.482, 21.678], [3.361, 4.423, 18.762], [3.374, 4.911, 16.653], [5.108, 8.112, 21.569], [3.818, 1.466, 23.755], [5.942, 2.887, 20.816], [4.322, 8.766, 19.436], [2.767, 0.684, 14.928], [2.606, 8.082, 22.705], [3.007, 1.703, 18.928], [3.208, 8.518, 20.919], [8.608, 1.581, 14.308], [1.596, 8.525, 20.074], [7.346, 4.794, 17.332], [3.165, 10.195, 21.542], [3.117, 6.515, 17.31]]}, "structure_after_r2SCAN": {"cell_angstrom": [10.5, 10.5, 33.0], "elements": "Si O O O O O O Si O Si O O Si O Si Si O O O O O O O Si O Si Si Si O Si O O Si O Si O O O Si Si O O O O O O Si Si O O O O O O Si Si O O O O O Si Si O O O O Si O Si O Si O Hf Hf O Hf Hf Hf O O Hf Hf O O Hf Hf O Hf O O O O O O O Hf O Hf Hf O O O Hf O O O O O O Hf O O Hf O O O Hf O O O Hf O O O Hf O Hf O O O O O O O Hf Hf O Hf Hf O O O O O O O O O W W O W O O O O O O W O W O O O O O O W O O O W O O W O O W O O W O O O O W W O O O O", "tags": "000101010101000101100110101010011100000101101001111000110010110010111110122221212221221211212122211112212211221111111222222112211121212112212111111111111111111111111111111111111111111111111111", "positions_angstrom": [[4.192, 7.309, 6.301], [10.113, 2.678, 6.977], [5.676, 0.878, 5.179], [5.33, 4.176, 11.768], [7.445, 2.252, 6.684], [3.253, 8.72, 12.856], [2.158, 2.069, 6.455], [6.242, 8.237, 11.655], [2.629, 6.923, 6.073], [2.776, 4.649, 13.591], [1.363, 6.406, 8.401], [4.673, 6.065, 10.024], [7.486, 5.762, 8.635], [6.693, 7.176, 8.522], [5.198, 10.013, 5.998], [8.327, 0.318, 9.793], [8.448, 8.192, 6.434], [7.825, 5.534, 10.203], [0.947, 7.395, 12.818], [10.499, 6.681, 6.034], [5.989, 3.708, 5.311], [3.447, 2.854, 10.564], [1.123, 5.53, 10.937], [3.377, 1.341, 7.251], [1.171, 9.958, 12.106], [1.363, 6.176, 6.773], [0.258, 0.694, 11.651], [5.959, 2.256, 6.061], [6.084, 9.581, 12.543], [1.162, 3.162, 7.137], [6.44, 9.789, 7.019], [7.818, 7.921, 11.413], [1.0, 6.793, 9.91], [9.49, 0.096, 10.866], [8.837, 1.728, 7.281], [5.156, 6.067, 5.941], [8.263, 9.516, 8.837], [6.666, 4.734, 7.681], [5.213, 7.354, 9.139], [0.521, 5.872, 12.432], [4.788, 8.552, 5.394], [5.085, 1.515, 12.161], [5.692, 6.858, 12.316], [4.737, 2.256, 7.161], [6.9, 0.546, 10.509], [1.644, 3.34, 8.692], [6.424, 5.077, 6.087], [6.406, 0.604, 12.046], [7.592, 1.238, 12.915], [3.312, 3.182, 13.17], [1.163, 4.819, 13.477], [8.926, 6.031, 7.952], [8.643, 1.626, 8.889], [3.774, 10.405, 6.667], [4.317, 2.9, 11.919], [8.736, 6.648, 11.024], [4.245, 7.67, 7.898], [7.83, 5.786, 5.586], [5.407, 8.506, 10.271], [1.404, 4.589, 6.45], [5.598, 3.947, 16.388], [1.842, 8.505, 12.047], [8.938, 6.659, 6.441], [8.978, 0.225, 6.669], [3.259, 4.965, 15.113], [2.813, 1.052, 8.748], [9.947, 7.261, 10.116], [2.236, 2.228, 9.719], [1.094, 1.682, 10.698], [4.786, 5.706, 11.628], [1.983, 7.976, 10.5], [8.029, 9.513, 7.227], [10.523, 6.549, 20.217], [10.121, 0.707, 27.552], [4.873, 8.54, 26.451], [1.374, 7.101, 27.976], [6.622, 0.705, 27.553], [7.078, 2.402, 17.212], [10.121, 5.956, 27.551], [5.084, 8.835, 24.296], [3.123, 7.423, 26.159], [8.37, 8.543, 26.455], [3.122, 5.953, 27.548], [4.669, 3.52, 24.329], [1.368, 4.66, 27.918], [1.372, 3.289, 26.45], [8.82, 2.255, 22.87], [8.367, 4.663, 27.925], [3.134, 9.642, 23.689], [1.294, 9.026, 24.372], [8.373, 1.855, 27.978], [9.928, 5.269, 22.316], [6.622, 2.175, 26.163], [10.178, 0.675, 22.408], [8.373, 7.104, 27.979], [4.871, 7.101, 27.977], [8.37, 3.293, 26.453], [1.199, 6.156, 24.29], [6.896, 8.465, 20.221], [5.219, 8.019, 17.427], [8.473, 8.419, 24.386], [3.122, 2.173, 26.158], [4.87, 1.852, 27.977], [6.511, 7.572, 23.488], [8.367, -0.586, 27.927], [10.11, -0.546, 25.968], [10.286, 8.239, 22.343], [8.865, 1.592, 17.816], [1.374, 1.851, 27.976], [3.117, -0.551, 25.966], [3.101, 2.445, 23.398], [3.772, 5.862, 20.644], [5.209, 5.98, 23.848], [6.339, 0.234, 23.6], [6.692, 2.196, 23.248], [10.996, 1.657, 19.499], [10.513, 2.969, 21.691], [1.372, 8.539, 26.45], [10.12, 7.428, 26.163], [6.617, -0.548, 25.967], [1.368, -0.59, 27.92], [4.872, 3.29, 26.45], [3.118, 4.699, 25.966], [5.741, 0.78, 21.437], [8.402, 0.658, 24.091], [6.622, 5.953, 27.552], [6.616, 4.702, 25.965], [6.526, 4.341, 23.702], [8.21, 1.61, 21.045], [6.621, 9.121, 18.425], [4.872, -0.59, 27.923], [3.197, 2.799, 16.745], [6.623, 7.426, 26.164], [7.11, 9.288, 22.338], [10.109, 4.703, 25.966], [3.104, 5.628, 23.988], [9.902, 9.72, 23.872], [10.121, 2.177, 26.163], [3.122, 0.704, 27.55], [9.795, 5.708, 24.21], [4.871, 4.659, 27.922], [7.789, 6.048, 23.719], [8.58, 3.721, 24.321], [1.586, 3.159, 24.388], [11.043, 3.517, 17.466], [5.369, 1.308, 16.969], [6.863, 6.799, 16.992], [7.532, 6.658, 19.652], [8.857, -0.503, 14.65], [3.483, 9.073, 14.704], [0.997, 1.321, 21.148], [4.969, 8.28, 15.385], [10.666, 8.354, 20.633], [1.621, 0.783, 17.294], [2.842, 4.416, 22.479], [9.111, 8.893, 19.986], [2.057, 0.703, 22.936], [4.898, 3.408, 21.358], [6.423, 2.536, 19.217], [8.058, 5.943, 17.997], [9.556, 6.581, 17.53], [10.631, 1.874, 17.33], [9.397, 5.864, 12.295], [3.844, 9.54, 17.41], [7.725, 2.024, 15.372], [10.269, 1.739, 15.538], [1.091, -0.504, 20.65], [2.57, 2.316, 21.218], [10.416, 4.714, 20.665], [9.126, 4.399, 19.576], [2.119, 8.361, 15.426], [3.419, 5.714, 12.526], [3.626, 0.857, 17.361], [10.236, 1.494, 12.952], [1.568, 4.355, 19.988], [3.444, 4.145, 20.502], [7.383, 3.904, 21.842], [3.939, 3.998, 18.793], [3.984, 4.441, 16.756], [5.675, 7.416, 21.662], [4.395, 0.803, 23.91], [6.535, 2.314, 20.976], [4.769, 8.017, 19.531], [3.45, 0.297, 15.105], [3.178, 7.407, 22.872], [3.648, 1.187, 19.034], [3.753, 7.861, 21.065], [8.905, 1.143, 14.274], [2.11, 7.865, 20.271], [7.889, 4.253, 17.371], [3.776, 9.534, 21.7], [4.173, 6.174, 17.407]]}, "notes_on_the_results": {"note": "This is one small cell. Its step scatters from cell to cell by 0.6 to 1.2 V, depending on the layer, so only the mean of many is a prediction. A state's shares are as the DFT code divides it among the atoms, and another division would give other shares. In 25 of the 108 cells in the mean, cutting 3 bonds or fewer would part the two films. The other 83 have a mean shift of −0.36 ± 0.10 V."}, "run_times": ["melt and quench of 2 cells with the learned potential PET-MAD, 64 runs (192 atoms): 2,823 to 6,207 s each on 4 vCPUs (AMD EPYC, Intel Xeon).", "r²SCAN relaxation, 128 runs (192 atoms): 179 to 1,510 s each on 16 vCPUs (AMD EPYC, Intel Xeon).", "HSE06 single point, 4 runs (192 atoms): 663 to 1,367 s each on 16 vCPUs (AMD EPYC, Intel Xeon)."]}